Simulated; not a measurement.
{"formula": "SrPtGe", "space_group": "P2_13", "property": "optical response and colour of a metal", "method": {"name": "r²SCAN", "program": "dft", "known_error": "In our tests on 21 metals, its reflectance near 633 nm missed the measured one by 4 percentage points in the median, but by 19 to 28 in copper, TiN and AuAl₂, and in an earlier test by 38 in VN."}, "notes": ["The spectrum is that of independent particles, without local fields or spin–orbit coupling. The free electrons' damping isn't calculated, but taken as 0.1 eV. The transitions between bands are smeared by 0.1 eV, and their lifetimes, which would smooth peaks and dips, are left out.", "A reflectance is a flat surface's at normal incidence, and the colour is that of its mirror reflection in daylight. They and ε are means over polarisations. The film is free-standing and has that mean ε, and the sunlight is AM1.5G. The sphere is far smaller than the wavelength, and a value for a range is a mean over photon energy. The dip is the lowest clear local minimum from 390 to 750 nm, and its place is only rough.", "The lowest plasmon is taken as the first energy at which ε₁ rises through zero with an ε₂ under 2, or under 5 if that zero is sharp. The strongest peak of energy loss can lie far higher. Over 8 eV ε₁ often grazes zero, so the plasmon can be many eV wide, and another zero could have counted. Its energy hasn't been tested against measurement."], "values": {"unscreened_plasma_energy_of_free_electrons_eV": 2.72, "lowest_plasmon_eV": 12.15, "interband_onset_eV": null, "reflectance_percent": {"450 nm": 48, "550 nm": 44, "633 nm": 51, "650 nm": 51}, "permittivity_at_633_nm": {"ε1": 1.3, "ε2": 18}, "dip_in_reflectance": {"wavelength_nm": 540, "reflectance_percent": 44}, "interband_ε2": {"0.5 eV": 18, "0.75 eV": 27, "1 eV": 27, "1.25 eV": 22, "1.5 eV": 17, "2 eV": 17, "3 eV": 12, "5 eV": 4.7}, "colour_CIELAB": {"L*": 74, "a*": 4, "b*": -2, "C*": 4}, "sunlight_absorbed_by_an_opaque_piece_percent": 50, "daylight_through_a_10_nm_film_percent": 30, "absorption_of_a_small_sphere_in_water_um2_per_um3": {"400 to 700 nm": 18, "700 to 1350 nm": 6.2}, "mean_interband_ε2_from_800_to_2500_nm": 23}, "structure": {"cell": {"a": 6.627}, "sites": [["Sr", "4a", 0.1176, 0.1176, 0.1176], ["Pt", "4a", 0.8336, 0.8336, 0.8336], ["Ge", "4a", 0.4156, 0.4156, 0.4156]], "relaxed_in": "r²SCAN", "starting_structure": "a calculated one from the Materials Project"}, "ground_state": {"method": "r²SCAN", "program": "dft", "energy_above_hull_meV_per_atom": 0, "magnetic_order": "none"}, "notes_on_the_results": {"notes": ["The mean ε₁ first rises through zero at 0.49 eV, but with an ε₂ of 24 that is too damped to count as a plasmon. The lowest zero that is sharp, or has little loss, is the plasmon at 12.15 eV.", "Up to 8 eV, the mean ε₂ of the transitions between bands has a local peak of 29 at 0.9 eV. It is already over 1 at 0.3 eV, the lowest energy that is looked at, so no onset is given. A clear window, in which it stays under 1 just above the plasmon, is looked for only where the plasmon lies under 5 eV.", "The absorption of a small sphere of it in water has no strong, clear peak between 0.5 and 5 eV, but rises to 65 μm² per μm³ by 5 eV. The sphere's plasmon needs ε₁ near −3.5 and a small ε₂."]}, "run_times": {"this_property": ["r²SCAN single point with independent-particle optics (12 atoms, 250 k-points, 121 empty bands): 26 min on 4 vCPUs (AMD EPYC)."]}}